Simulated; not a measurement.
{"fragment": "MoOBr2", "formula": "MoOBr2", "face": "tetragonal MoSi₂(112)", "about": "Part of a network of reactions for the thermal atomic layer deposition of MoSi2 on itself. The slab was cut from the crystal at rev-vdW-DF2's lattice (a = 3.215, c = 7.867 Å), and is 8.3 Å thick, with its lowest 57% of atoms held and Si outermost. In rev-vdW-DF2 it had the lowest surface energy of 19 endings of 9 low-index faces that aren't polar, each in its smallest cell, at chemical potentials midway between those of the film's equilibria with its two neighbouring solids. In rev-vdW-DF2's tests of this slab with Cl, CO and an adatom, a finer k-mesh than the energies' moved an energy of adsorption by up to 0.02 eV (1.8%), a wider cell (where the site was the same) by 0.03 eV (2.3%), and more held layers by 0.09 eV (7.4%), where the percentages are of those energies' mean size. Its outer atoms shift off their symmetric places, in patterns that lie within 0.02 eV a cell of one another. The film is taken to be this form of the crystal, though it may grow in another, or be amorphous.", "method": "Plane-wave PAW DFT. rev-vdW-DF2 made the structures and vibrations, from starts that learned potentials proposed, and r²SCAN+rVV10, optB88-vdW and RPBE are single points on those structures. optB88-vdW is close kin to rev-vdW-DF2, so their agreement shows little, and RPBE has no dispersion, so it binds large fragments too weakly. A star marks what is adsorbed. Each fragment is alone in its cell on a clean face, where a film that grows is crowded and rough. Energies are electronic, with no zero-point energy unless they say so. The slab is Mo24Si60, with its lowest 48 atoms held, in a cell of 1.24 nm² by 25 Å, with a dipole correction. Its k-mesh is 2×2 shifted for structures and 3×3 for energies, which are extrapolated from a Gaussian smearing of 0.2 eV. Each energy had a search for lower electronic states. rev-vdW-DF2's also tested for a magnet, and the other methods have spin only where it found one. Free molecules and solids were relaxed in rev-vdW-DF2 too, in cells and meshes of their own, and each method has one cutoff for them and the slab. Atoms count as bonded within 1.22 times the sum of their covalent radii plus 0.1 Å, and hollows of different stacking aren't told apart. Wavenumbers are with the slab held still, so by the reduced mass the stretch of a bond to one of its atoms is too low, by up to about half where that atom is much the lighter.", "search": "The learned potential PET-MAD relaxed 112 starts, which were made by docking it at random sites. It then tried 64 changes to the lowest. Another learned potential relaxed 144 more starts. DFT relaxed 5 of the proposed structures.", "known_errors": ["Against 9 binding energies of H, O and small molecules on Ru, Rh and Ir, derived from measurements, the mean absolute error was 0.33 eV (29% of the mean size) in rev-vdW-DF2, 0.49 (43%) in r²SCAN+rVV10, 0.33 (29%) in optB88-vdW and 0.29 (25%) in RPBE. In rev-vdW-DF2, all of them were too strong. RPBE's error is mostly that of NH₃ and two alkanes, which it binds too weakly or not at all. In rev-vdW-DF2, 7 differences between them of over 0.2 eV (0.61 on average) were 25% off, and 100% had the right sign. So rev-vdW-DF2 missed our pass mark (0.2 eV and 25%, with differences under 50% off and 85% right in sign). Trends between faces are barely tested. No measured case had a halogen, a precursor or a large ligand, or was on Mo or a compound.", "In all 26 whole reactions that were checked against tabulated enthalpies (of metal halides, carbonyls and RuO₄), all four methods put the way from the gaseous precursor to the film too far uphill, by a mean 1.6 to 1.9 eV a molecule (47% to 57% of the mean size). Their spread doesn't show this error, and how it's shared among the steps is unknown.", "A random 75 early fragments were searched again, about three times as hard and from another seed. In rev-vdW-DF2 that found a state over 0.1 eV lower (3% of a mean formation energy) in 6 of them, by at most 0.8 eV. The larger ones among them had had about 50 to 65 starts on PET-MAD, where later ones have 112."], "first_starts_that_became_something_else_on_PET-MAD": {"MoOBr* + Br*": 25, "MoO* + 2 Br*": 4, "MoBr2* + O*": 1}, "adsorption_energy_eV": {"reaction": "MoOBr2(g) → MoOBr2*", "unpaired_electrons_in_the_gas": 2, "rev-vdW-DF2": -4.28, "r²SCAN+rVV10": -4.52, "optB88-vdW": -4.18, "RPBE": -2.73, "range": "1.79 eV, 46% of their mean size (0.34 eV without RPBE)", "signs": "agree"}, "formation_energy_eV": {"reaction": "Mo(solid) + 2 HBr(g) + H2O(g) → MoOBr2* + 2 H2(g)", "rev-vdW-DF2": -3.35, "r²SCAN+rVV10": -3.73, "optB88-vdW": -3.55, "RPBE": -2.32, "range": "1.41 eV, 44% of their mean size (0.38 eV without RPBE)", "signs": "agree"}, "desorption": {"about": "Whole, by detailed balance with an ideal gas, assuming that every collision sticks with no barrier, on 15 sites a nm². It may react sooner. The adsorbate's atoms vibrate harmonically on a rigid slab, with imaginary modes and those under 50 cm⁻¹ raised to that, which understates the entropy of what is loosely bound.", "°C": [200, 300, 400], "rev-vdW-DF2_zero_point_change_on_adsorbing_eV": 0.03, "free_energy_of_adsorption_at_10_Pa_eV": {"rev-vdW-DF2": [-2.76, -2.45, -2.15], "r²SCAN+rVV10": [-2.99, -2.69, -2.39], "optB88-vdW": [-2.65, -2.35, -2.05], "RPBE": [-1.21, -0.9, -0.6]}, "log10_rate_constant_per_s": {"rev-vdW-DF2": [-25.7, -17.9, -12.5], "r²SCAN+rVV10": [-28.2, -20.0, -14.3], "optB88-vdW": [-24.6, -17.0, -11.7], "RPBE": [-9.1, -4.3, -0.9], "range": [19.1, 15.7, 13.4], "range_without_RPBE": [3.6, 3.0, 2.6]}}, "in_rev-vdW-DF2": {"bonded": "Mo to 2 Mo and 4 Si; Br to 1 Si; O to 1 Mo and 1 Si", "bonds_to_the_slab_Å": {"Mo1–Si(s)": [2.47, 2.52, 2.53, 2.66], "Mo1–Mo(s)": [3.1, 3.15], "Br2–Si(s)": [2.43], "O4–Si(s)": [1.66], "O4–Mo(s)": [2.31]}, "own_bonds_Å": {"Mo1–Br2": 2.68, "Mo1–Br3": 2.59, "Mo1–O4": 2.07}, "bader_charge_e": -1.57, "bader_charges_e": {"Mo1": 0.77, "Br2": -0.5, "Br3": -0.48, "O4": -1.35}, "work_function_eV": {"clean": 4.58, "with_it": 4.97}, "d_band_centre_of_the_bonded_atoms_when_clean_eV": -0.28, "largest_move_of_a_slab_atom_Å": 0.34, "wavenumbers_cm-1": "39 49 55 91 128 146 184 210 239 265 392 658", "poses_and_their_eV_above_it_on_the_structures_mesh": [["Mo to 2 Mo and 4 Si; Br to 1 Si; O to 1 Mo and 1 Si", 0.0], ["Mo to 2 Mo and 5 Si; Br to 1 Si (×2); O to 1 Mo and 1 Si", 0.12]], "structure_Å": "Mo1 0.00 0.00 0.77; Br2 -1.99 0.61 2.46; Br3 1.55 1.14 2.50; O4 1.34 -1.57 0.84; Si(s) -0.06 -0.16 -1.76; Mo(s) -0.81 2.27 -1.16; Mo(s) 2.38 -0.88 -1.09; Si(s) -1.61 -1.75 -0.40; Si(s) 1.59 1.48 -0.41; Si(s) -2.33 0.63 0.06; Si(s) 1.08 -2.91 -0.10"}, "doubts": ["Some of these results are doubtful; see the notes after them."], "notes_on_the_results": {"doubts": ["In DFT 3 of its 5 starts didn't stay whole, and the lowest of those became MoOBr* + Br*, so this minimum may be a high and short-lived one, whose energy is no guide to how strongly the face binds it."]}, "run_times": ["a search for a fragment's poses with the learned potential PET-MAD (88 atoms): 643 s on 16 vCPUs (AMD EPYC).", "relaxations with a learned potential, and not DFT (88 atoms): 19 s on one shared H100.", "rev-vdW-DF2 relaxation of a slab, 6 runs (84 to 88 atoms): 23 to 511 s each on 16 vCPUs (AMD EPYC).", "rev-vdW-DF2 single point on a slab, with a search for lower electronic states, 3 runs (84 to 88 atoms): 16 to 369 s each on 16 vCPUs (AMD EPYC).", "r²SCAN+rVV10 single point on a slab, with a search for lower electronic states, 2 runs (84 to 88 atoms): 92 to 128 s each on 16 vCPUs (AMD EPYC).", "optB88-vdW single point on a slab, with a search for lower electronic states, 2 runs (84 to 88 atoms): 29 to 68 s each on 16 vCPUs (AMD EPYC).", "RPBE single point on a slab, with a search for lower electronic states, 2 runs (84 to 88 atoms): 41 s each on 16 vCPUs (AMD EPYC).", "rev-vdW-DF2 force constants of an adsorbate by finite differences in the DFT code (88 atoms): 397 s on 16 vCPUs (Intel Xeon)."]}